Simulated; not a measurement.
{"material": "amorphous SiO₂/largely crystalline HfO₂ with an oxide layer of 50% In and 50% Nb", "family": "dipole layers between amorphous silica and largely crystalline hafnia", "design": {"dopant": "Nb", "codopant": "In", "share": 50}, "added_cations_1e14_per_cm2": {"In": 3.63, "Nb": 3.63}, "method": "Learned potentials made this structure. NEP89 quenched the two films, and PET-MAD relaxed them, and then, with every mass set to 25 u, melted the middle of the stack at 5000 K, held it at 3200 K for 4.5 ps, cooled it to 1400 K in 9 ps and then to 100 K, and relaxed it. r²SCAN at 500 eV (PAW, Γ point, dipole correction) then relaxed it for up to 12 steps, towards 0.12 eV/Å. Atoms tagged 0 stayed where the potentials put them, and those tagged 2 moved as one body. The undoped stacks' and crystalline oxides' values were calculated beforehand in the DFT code, with the same PAW files. A threshold shift is the vacuum step of a blank, which is the same stack with a layer of HfO₂, less this stack's.", "check_against_measurements": "This method missed its check: for six elements, differences between mean shifts were 0.32 V off, where 0.25 was allowed and predicting no change gives 0.44. That supports a large change's direction, and not its size. The other quantities are unchecked. No measured shift was compared for In. No measured shift was compared for Nb.", "limits": "There is no silicon channel, gate metal or fixed charge, and the layer was put at the interface by hand. The potentials have no explicit long-range electrostatics. PET-MAD's energies favour large dipoles more than r²SCAN's do, so it probably exaggerates differences between layers. The slab's free faces can set its gap. The melt's height is fixed by an assumed volume for each oxide, which the added thickness mostly repeats.", "note": "This is one small glass. Its step scatters from glass to glass by 0.6 to 1.2 V, depending on the layer, so only the mean of many is a prediction. A state's shares are as the DFT code divides it among the atoms, and another division would give other shares.", "zero_of_the_shifts": "The blank only adds HfO₂ to HfO₂, which should shift nothing, yet its vacuum step lies 0.26 ± 0.05 V from that of the stack with no layer, for an unknown cause. So the zero of these shifts is unsure by about that much, and those from the blank were mostly more negative than the measured ones. This layer's mean shift is negative from the blank and positive from the stack with no layer, so the calculation doesn't show which way it moves a threshold.", "threshold_shift_of_all_cells_V": {"mean": -0.036, "standard_error": 0.068, "cells": 126, "mean_from_the_stack_with_no_layer": 0.229}, "r2SCAN": {"vacuum_step_hafnia_less_silica_eV": -2.42, "slab_gap_eV": 2.205, "highest_filled_state_shares": {"O": 0.95, "Si": 0.04, "Hf": 0.0, "In": 0.01, "Nb": 0.0}, "lowest_empty_state_shares": {"O": 0.45, "Si": 0.01, "Hf": 0.06, "In": 0.37, "Nb": 0.11}, "threshold_shift_V": 0.76, "largest_force_left_eV_per_angstrom": 0.089, "dopants": {"In": {"effective_coordination_number": 4.92, "oxygen_bond_angstrom": 2.151, "share_of_its_oxygens_on_Si": 0.4, "share_of_its_oxygens_on_Hf": 0.55}, "Nb": {"effective_coordination_number": 4.61, "oxygen_bond_angstrom": 1.913, "share_of_its_oxygens_on_Si": 0.41, "share_of_its_oxygens_on_Hf": 0.29}}, "Si_O_Si_bridges": 42, "oxygens_on_one_Si": 12, "O_O_bonds": 0}, "structure_from_the_learned_potentials": {"cell_angstrom": [10.5, 10.5, 29.0], "elements": "O O O O O O Si O O O O Si O Si O O O O O O Si Si O O O Si O O Si Si O O Si O O O Si Si O O O Si O Si O Si O O O O O Si Si Si O O Si Si O Si O Si O Si O O O Si O O O Si O Hf Hf O O Hf O Hf Hf O O Hf O O Hf O O O O O Hf Hf Hf O O O O O O Hf O Hf O O O Hf O Hf O Hf Hf Hf O O Hf O O O O O O Hf O O O O O O O O Hf O O O Hf Hf O O Hf Hf O O O In Nb O Nb In Nb O O O O O O O O O In O O Nb O O In O", "tags": "011100101001001010101011100101000010110010110100011001110010010011011101122211221122222221111111222122221222111221111121211112221121122121222111111111111111111111111111", "positions_angstrom": [[5.513, 0.102, 5.461], [9.912, 0.735, 9.888], [10.327, 6.48, 11.916], [5.732, 8.774, 12.32], [1.048, 9.253, 6.224], [4.401, 6.578, 8.349], [4.36, 3.25, 9.655], [0.268, 1.223, 5.42], [4.049, 8.768, 10.12], [9.171, 1.807, 7.406], [7.974, 6.078, 5.292], [9.34, 3.458, 14.655], [6.774, 4.021, 6.27], [9.333, 6.546, 8.033], [2.298, 0.607, 15.167], [2.059, 8.61, 8.538], [10.042, 9.004, 11.15], [5.366, 3.629, 8.351], [9.328, 6.874, 9.612], [2.837, 3.448, 8.911], [5.06, 7.75, 9.243], [8.251, 4.642, 6.07], [6.114, 7.106, 10.232], [8.043, 7.618, 11.907], [2.283, 9.057, 16.414], [6.03, 10.327, 8.475], [4.247, 4.987, 6.307], [6.422, 0.092, 9.99], [10.263, 1.562, 8.558], [2.427, 8.769, 10.072], [8.074, 7.434, 7.479], [4.642, 2.486, 6.052], [9.298, 1.867, 5.786], [9.106, 3.44, 5.348], [1.816, 10.143, 10.663], [2.879, 0.58, 5.96], [2.527, 2.22, 15.089], [1.299, 6.146, 11.374], [4.71, 0.629, 7.934], [7.489, 8.835, 5.365], [9.825, 3.219, 13.115], [4.408, 0.924, 6.344], [4.615, 4.461, 10.833], [0.667, 2.429, 12.604], [7.22, 0.104, 7.421], [5.27, 4.693, 12.291], [5.75, 8.758, 8.238], [9.016, 5.047, 7.459], [2.831, 7.26, 6.404], [1.361, 2.936, 11.246], [1.74, 2.711, 13.781], [1.318, 0.357, 6.34], [1.547, 7.996, 7.13], [1.466, 3.641, 9.777], [2.083, 5.502, 12.62], [1.289, 5.225, 10.059], [7.268, 7.373, 6.045], [4.265, 6.544, 6.727], [6.624, 1.556, 15.079], [5.257, 3.793, 6.739], [1.049, 0.831, 7.877], [6.451, 7.482, 11.777], [5.643, 7.14, 6.085], [7.098, 10.354, 5.809], [4.414, 1.908, 10.535], [2.014, 7.529, 10.989], [0.276, 7.023, 7.413], [0.24, 10.439, 11.034], [6.125, 6.044, 12.488], [0.217, 3.07, 8.957], [8.124, 0.929, 5.148], [9.396, 7.519, 11.101], [2.165, 9.87, 20.169], [0.479, 1.77, 23.422], [0.48, 7.025, 23.42], [5.732, 2.923, 23.843], [5.88, 4.198, 16.374], [5.728, 3.382, 18.454], [9.233, 8.174, 23.845], [9.23, 9.61, 22.316], [0.367, 0.501, 19.736], [9.133, 9.863, 20.164], [2.224, 8.172, 23.846], [7.479, 7.026, 23.425], [7.479, 0.521, 21.835], [3.978, 0.52, 21.833], [2.229, 4.359, 22.323], [5.73, 8.174, 23.852], [9.23, 5.732, 23.793], [5.829, 4.635, 20.109], [5.804, 1.915, 19.935], [2.218, 4.607, 20.146], [5.608, 8.649, 18.358], [2.322, 8.556, 18.453], [7.479, 0.666, 19.75], [9.266, 7.094, 19.41], [7.483, 3.247, 22.028], [3.979, 5.772, 21.838], [0.482, 5.763, 21.84], [5.801, 9.86, 20.113], [0.481, 3.238, 22.031], [3.979, 7.023, 23.424], [5.726, 0.483, 23.79], [2.228, 9.608, 22.315], [3.722, 7.744, 14.313], [0.479, 8.487, 22.022], [2.232, 5.73, 23.794], [5.731, 4.363, 22.319], [1.936, 2.756, 16.471], [3.969, 0.836, 19.72], [7.124, 7.228, 17.748], [5.729, 9.611, 22.321], [9.233, 4.361, 22.322], [7.498, 6.045, 19.722], [4.012, 4.62, 18.32], [9.279, 4.632, 20.205], [2.399, 3.351, 18.324], [5.797, 7.19, 19.908], [2.227, 2.92, 23.851], [9.234, 6.898, 16.383], [3.98, 3.246, 22.034], [9.195, 1.911, 20.126], [2.119, 1.849, 19.649], [3.997, 6.058, 19.726], [4.14, 2.154, 18.104], [9.228, 0.48, 23.789], [3.98, 8.494, 22.035], [0.479, 0.514, 21.837], [4.1, 2.526, 14.957], [7.547, 2.047, 18.027], [7.478, 5.773, 21.841], [6.08, 3.373, 12.837], [9.035, 8.43, 17.827], [9.23, 2.922, 23.848], [5.728, 5.732, 23.793], [3.938, 9.895, 18.385], [7.48, 1.777, 23.418], [0.557, 5.882, 19.679], [7.478, 8.494, 22.034], [2.228, 0.478, 23.787], [3.978, 1.773, 23.419], [9.3, 3.182, 18.637], [2.216, 7.133, 19.975], [0.39, 9.446, 18.311], [7.456, 9.825, 18.053], [7.546, 5.6, 16.365], [5.849, 3.142, 14.733], [10.272, 4.577, 15.398], [3.787, 9.53, 15.082], [8.019, 0.793, 16.349], [2.919, 6.08, 14.215], [0.268, 0.856, 12.382], [0.98, 6.92, 17.805], [9.361, 9.741, 16.187], [4.223, 10.476, 13.554], [5.227, 9.351, 16.193], [9.441, 2.097, 15.516], [7.861, 4.187, 14.792], [10.472, 1.53, 17.982], [7.716, 4.599, 18.227], [5.051, 0.102, 11.517], [4.339, 4.884, 13.681], [1.079, 7.064, 14.618], [0.577, 6.138, 16.073], [4.009, 7.373, 18.126], [2.457, 5.37, 15.859], [0.704, 0.174, 16.42], [0.465, 4.366, 18.224]]}, "structure_after_r2SCAN": {"cell_angstrom": [10.5, 10.5, 29.0], "elements": "O O O O O O Si O O O O Si O Si O O O O O O Si Si O O O Si O O Si Si O O Si O O O Si Si O O O Si O Si O Si O O O O O Si Si Si O O Si Si O Si O Si O Si O O O Si O O O Si O Hf Hf O O Hf O Hf Hf O O Hf O O Hf O O O O O Hf Hf Hf O O O O O O Hf O Hf O O O Hf O Hf O Hf Hf Hf O O Hf O O O O O O Hf O O O O O O O O Hf O O O Hf Hf O O Hf Hf O O O In Nb O Nb In Nb O O O O O O O O O In O O Nb O O In O", "tags": "011100101001001010101011100101000010110010110100011001110010010011011101122211221122222221111111222122221222111221111121211112221121122121222111111111111111111111111111", "positions_angstrom": [[5.513, 0.102, 5.461], [9.901, 0.706, 9.872], [10.399, 6.445, 11.918], [5.876, 8.774, 12.32], [1.048, 9.253, 6.224], [4.401, 6.578, 8.349], [4.352, 3.228, 9.624], [0.268, 1.223, 5.42], [4.069, 8.763, 10.131], [9.171, 1.807, 7.406], [7.974, 6.078, 5.292], [9.293, 3.157, 14.479], [6.774, 4.021, 6.27], [9.333, 6.546, 8.033], [2.176, 0.394, 14.819], [2.059, 8.61, 8.538], [9.979, 8.96, 11.167], [5.366, 3.629, 8.351], [9.334, 6.836, 9.619], [2.837, 3.448, 8.911], [5.078, 7.74, 9.239], [8.251, 4.642, 6.07], [6.126, 7.091, 10.232], [8.069, 7.394, 11.951], [2.263, 8.918, 16.159], [6.03, 10.327, 8.475], [4.247, 4.987, 6.307], [6.459, 0.089, 9.98], [10.263, 1.562, 8.558], [2.444, 8.751, 10.063], [8.074, 7.434, 7.479], [4.642, 2.486, 6.052], [9.298, 1.867, 5.786], [9.106, 3.44, 5.348], [1.786, 10.094, 10.656], [2.879, 0.58, 5.96], [2.516, 1.983, 14.881], [1.349, 6.115, 11.326], [4.71, 0.629, 7.934], [7.489, 8.835, 5.365], [9.833, 3.166, 12.951], [4.408, 0.924, 6.344], [4.568, 4.454, 10.784], [0.68, 2.367, 12.489], [7.22, 0.104, 7.421], [5.242, 4.626, 12.229], [5.75, 8.758, 8.238], [9.016, 5.047, 7.459], [2.831, 7.26, 6.404], [1.4, 2.878, 11.163], [1.746, 2.689, 13.669], [1.318, 0.357, 6.34], [1.547, 7.996, 7.13], [1.46, 3.637, 9.726], [2.198, 5.403, 12.497], [1.278, 5.216, 10.005], [7.268, 7.373, 6.045], [4.265, 6.544, 6.727], [6.59, 1.315, 14.755], [5.257, 3.793, 6.739], [1.049, 0.831, 7.877], [6.472, 7.423, 11.784], [5.643, 7.14, 6.085], [7.098, 10.354, 5.809], [4.42, 1.885, 10.497], [2.058, 7.504, 10.976], [0.276, 7.023, 7.413], [0.21, 10.378, 11.006], [6.001, 6.022, 12.502], [0.193, 3.076, 8.936], [8.124, 0.929, 5.148], [9.409, 7.442, 11.118], [2.157, 9.789, 19.9], [0.469, 1.678, 23.154], [0.469, 6.933, 23.152], [5.722, 2.831, 23.575], [5.825, 3.998, 16.138], [5.731, 3.254, 18.228], [9.223, 8.083, 23.577], [9.22, 9.518, 22.048], [0.348, 0.429, 19.464], [9.146, 9.799, 19.943], [2.214, 8.081, 23.578], [7.469, 6.934, 23.157], [7.468, 0.429, 21.567], [3.968, 0.429, 21.565], [2.219, 4.267, 22.055], [5.72, 8.082, 23.584], [9.22, 5.64, 23.526], [5.826, 4.529, 19.869], [5.811, 1.795, 19.676], [2.193, 4.518, 19.874], [5.601, 8.534, 18.079], [2.288, 8.489, 18.176], [7.487, 0.533, 19.477], [9.211, 7.011, 19.215], [7.472, 3.155, 21.761], [3.969, 5.68, 21.57], [0.472, 5.672, 21.572], [5.788, 9.752, 19.839], [0.471, 3.146, 21.763], [3.968, 6.931, 23.156], [5.716, 0.391, 23.522], [2.218, 9.516, 22.047], [3.694, 7.484, 14.224], [0.469, 8.396, 21.754], [2.222, 5.638, 23.527], [5.721, 4.271, 22.051], [1.901, 2.412, 16.298], [3.955, 0.727, 19.454], [7.122, 7.099, 17.466], [5.719, 9.519, 22.053], [9.223, 4.269, 22.054], [7.466, 5.942, 19.461], [4.03, 4.513, 18.087], [9.28, 4.531, 19.929], [2.414, 3.252, 18.048], [5.772, 7.084, 19.632], [2.217, 2.828, 23.583], [9.191, 6.584, 16.123], [3.97, 3.154, 21.766], [9.154, 1.844, 19.87], [2.098, 1.766, 19.369], [3.969, 5.963, 19.46], [4.134, 2.053, 17.866], [9.218, 0.388, 23.521], [3.97, 8.402, 21.768], [0.468, 0.422, 21.569], [4.091, 2.234, 14.797], [7.539, 1.904, 17.73], [7.468, 5.681, 21.573], [6.105, 3.292, 12.654], [9.108, 8.174, 17.471], [9.22, 2.83, 23.58], [5.717, 5.64, 23.525], [3.926, 9.796, 18.114], [7.47, 1.685, 23.15], [0.516, 5.807, 19.446], [7.468, 8.402, 21.766], [2.218, 0.386, 23.519], [3.968, 1.681, 23.151], [9.258, 3.075, 18.36], [2.176, 7.039, 19.676], [0.374, 9.416, 18.03], [7.489, 9.659, 17.81], [7.447, 5.423, 16.072], [5.819, 2.928, 14.509], [10.164, 4.167, 15.416], [3.736, 9.342, 14.876], [7.89, 0.494, 16.067], [2.894, 5.835, 14.189], [0.269, 0.795, 12.349], [0.764, 6.915, 17.568], [9.329, 9.498, 15.899], [4.098, 10.286, 13.339], [5.222, 9.235, 15.947], [9.415, 1.683, 15.145], [7.82, 3.863, 14.634], [10.396, 1.466, 17.726], [7.669, 4.476, 17.974], [5.061, 0.052, 11.45], [4.342, 4.636, 13.659], [1.042, 6.641, 14.527], [0.527, 5.738, 16.014], [3.975, 7.271, 17.862], [2.419, 5.062, 15.867], [0.555, 0.168, 16.097], [0.468, 4.336, 17.929]]}, "run_times": ["melt and quench of 2 cells with the learned potential PET-MAD, 64 runs (168 atoms): 4,223 to 6,777 s each on 4 vCPUs (AMD EPYC).", "r²SCAN relaxation, 127 runs (168 atoms): 143 to 1,041 s each on 16 vCPUs (AMD EPYC, Intel Xeon).", "HSE06 single point, 4 runs (168 atoms): 606 to 761 s each on 16 vCPUs (AMD EPYC, Intel Xeon)."]}